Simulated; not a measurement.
{"title": "Diffusion of N through NbC, as an interstitial", "series": ["Light impurities in NbC, between the sites", "N in conducting carbides, between the sites"], "method": "Plane-wave PAW DFT in VASP 6.6.1, in a neutral periodic cell of the ideal crystal, of fixed size, with no spin–orbit coupling. The supercells have no spin, though PBEsol tested the guest's main structures for a moment. The learned potentials PET-OMat-S 1.0 and PET-MAD-S 1.6 proposed structures and shaped the optimiser's steps, and give none of the values. r²SCAN relaxed them with quicker settings: a coarse 2×2×2 k-mesh, a smearing of 0.2 eV, a cutoff of 400 eV, and softer PAW datasets, some with fewer semicore shells. Those also gave the guest's force constants, by central differences with the host held still. Its final energies are single points at 500 eV, with the recommended or harder datasets, on a 5×5×5 mesh in the coarse mesh's density (Harris's energy), extrapolated from a smearing of 0.1 eV to none. For those each structure was given any symmetry that it had within 0.1 Å, and stretched to those datasets' lattice, which was relaxed at 800 eV. r²SCAN+rVV10, PBEsol and RPBE gave single points at those structures on the coarse mesh, stretched to each one's own lattice (for r²SCAN+rVV10 only to first order, by the pressure), and take r²SCAN's correction for the mesh and its force constants. Each relaxed its own gases and elements.", "search": "Between them the potentials found 26 forms and tried 256 paths. r²SCAN's runs on those that could matter numbered 40 for single points, 3 for relaxations and 3 for searches for saddles. Each new saddle that converged was followed down to its ends. Twenty random cases were searched again, harder and from another seed but with the same potentials. They gave no path that was over 0.02 eV (1%) lower. The guest may push out a host atom that stays near, but the crystal has no other defect. In a real film, grain boundaries are often much faster than the lattice.", "definitions": "A migration barrier is the highest saddle of the lowest path found on which the guest can travel without end in those directions, over its lowest form. Directions are on the conventional cell's three axes. The diffusivity is a lone interstitial's, from harmonic transition-state theory for each hop found, summed over the crystal's network of them. It counts only the guest's own vibrations, and leaves out the host's, tunnelling, recrossing, expansion, melting and changes of phase. The theory fails where a barrier is under a few kT, and an error of 0.1 eV is 0.75 decades at 400 °C. The activation energy and D₀ are those of the tangent to ln D against 1/kT. The permeability is the interstitials' steady flux times a film's thickness, with 1 bar of each named gas on one side and no guest on the other. It assumes a dilute solution, surfaces in equilibrium with the gases, and that no compound of the guest forms, so under a reactive gas it's only a coefficient, to be scaled down to the guest's real activity. A relaxation volume is the defect's swelling of the crystal at a fixed shape: the rise in the cell's pressure times its volume, over the bulk modulus for an even scaling of the perfect crystal. A free crystal's can differ much where the crystal is anisotropic or its atoms shift under pressure, and a small one even in sign. The strain energy is roughly what the even swelling would release, and hasn't been taken off.", "known_errors": "The main method was set against measurements of B, C, N or O in compounds: 1 of its activation energies was off by 8% (0.17 eV too high). That had too few cases for a verdict. Any other quantity here is unchecked. In tests, a still finer mesh moved barriers by up to 0.04 eV (3%) in eight cases, harder datasets at 600 eV by up to 0.01 eV (1%) in six, and a self-consistent density by as much in five. The fine mesh's own correction can be 0.2 eV (about 10%), so the path that the coarse one chose may not be quite the lowest. The cell's size wasn't tested. Relaxation volumes come from the coarse mesh, and were up to 12% off for five interstitials, and probably about 20% for copper's vacancy, though one doubtful test gave 50%. A hop that seemed to lie well under the highest had only one single point, which can miss its top.", "host": {"name": "NbC", "structure": "rock salt", "space_group": "Fm-3m (225)", "r²SCAN lattice constants, Å": [4.479, 4.479, 4.479], "r²SCAN bulk modulus, under a uniform stretch with no relaxation, GPa": 312, "supercell": "128 sites, about 13 Å or more from their images", "formation energy, eV per atom": {"r²SCAN": -0.69, "r²SCAN+rVV10": -0.7, "PBEsol": -0.64, "RPBE": -0.61}, "r²SCAN mean Bader charges, e": {"Nb": 1.81, "C": -1.81}}, "traps": "In r²SCAN, the C vacancy binds this guest by 4.83 eV. In r²SCAN, the Nb vacancy binds this guest by 3.62 eV. That vacancy isn't a plain one: with the guest a host atom leaves its site. With vacancies in equilibrium, r²SCAN has at most about 10^-34 of the guests as interstitials at 400 °C. So a measured diffusivity would be that much lower, unless the guest moves faster with vacancies, which wasn't calculated. Such traps lower the effective diffusivity, but not the steady permeation by interstitials.", "values": {"migration barrier in all three dimensions, eV": {"static": {"r²SCAN": 1.06, "r²SCAN+rVV10": 1.03, "PBEsol": 1.07, "RPBE": 1.02}, "with zero-point energies": {"r²SCAN": 1.01, "r²SCAN+rVV10": 0.98, "PBEsol": 1.07, "RPBE": 1.0}}, "agreement": "r²SCAN, r²SCAN+rVV10, PBEsol and RPBE put the lowest static barrier from 1.02 to 1.07 eV, a spread of 5% of r²SCAN's value.", "diffusivity": {"log₁₀ D, with D in m²/s": {"100 °C": {"r²SCAN": -21.3, "r²SCAN+rVV10": -21.0, "PBEsol": -22.2, "RPBE": -21.2}, "400 °C": {"r²SCAN": -15.2, "r²SCAN+rVV10": -15.0, "PBEsol": -15.7, "RPBE": -15.2}, "800 °C": {"r²SCAN": -12.4, "r²SCAN+rVV10": -12.3, "PBEsol": -12.7, "RPBE": -12.4}}, "activation energy at 400 °C, eV": {"r²SCAN": 1.01, "r²SCAN+rVV10": 0.99, "PBEsol": 1.07, "RPBE": 1.0}, "log₁₀ D₀ at 400 °C, with D₀ in m²/s": {"r²SCAN": -7.6, "r²SCAN+rVV10": -7.7, "PBEsol": -7.6, "RPBE": -7.7}}, "log₁₀ of the permeability, in atoms m⁻¹ s⁻¹": {"under N₂": {"100 °C": {"r²SCAN": -45.4, "r²SCAN+rVV10": -43.9, "PBEsol": -44.1, "RPBE": -50.6}, "400 °C": {"r²SCAN": -17.1, "r²SCAN+rVV10": -16.2, "PBEsol": -16.4, "RPBE": -20.0}, "800 °C": {"r²SCAN": -3.9, "r²SCAN+rVV10": -3.3, "PBEsol": -3.4, "RPBE": -5.7}}, "under NH₃ and H₂": {"100 °C": {"r²SCAN": -48.6, "r²SCAN+rVV10": -47.2, "PBEsol": -50.7, "RPBE": -51.7}, "400 °C": {"r²SCAN": -16.3, "r²SCAN+rVV10": -15.5, "PBEsol": -17.4, "RPBE": -18.0}, "800 °C": {"r²SCAN": -1.1, "r²SCAN+rVV10": -0.6, "PBEsol": -1.8, "RPBE": -2.2}}}}, "the lowest form, in r²SCAN": {"form": "The guest lies 1.03 Å from the nearest site, which is one of C.", "guest's nearest atoms' distances, Å": {"C": [1.31]}, "guest's Bader charge, e": -1.52, "guest's Bader volume, Å³": 8.3, "quanta of the guest's vibrations, meV": [81, 81, 116], "relaxation volume, Å³": 10.9, "strain energy of the fixed cell, eV": 0.08, "atoms around the guest (x y z from it, Å)": "C -0.76 -0.76 -0.76; Nb -0.66 -0.66 1.84; Nb -0.66 1.84 -0.66; Nb 1.84 -0.66 -0.66; C -0.61 1.72 1.72; C 1.72 -0.61 1.72; C 1.72 1.72 -0.61; Nb 1.69 1.69 1.69; Nb -2.97 -0.65 -0.65; Nb -0.65 -2.97 -0.65; Nb -0.65 -0.65 -2.97; C 1.66 -2.85 -0.60; C -2.85 1.66 -0.60; C 1.66 -0.60 -2.85; C -0.60 1.66 -2.85; C -2.85 -0.60 1.66; C -0.60 -2.85 1.66"}, "the highest saddle for travel in all three dimensions, in r²SCAN": {"on a hop in which": "the guest moves 0.91 Å", "form": "The guest lies 1.71 Å from the nearest site, which is one of C.", "guest's nearest atoms' distances, Å": {"C": [1.93, 2.27, 2.27, 2.27], "Nb": [2.02, 2.02, 2.02, 2.11]}, "guest's Bader charge, e": -1.24, "guest's Bader volume, Å³": 7.6, "quanta of the guest's vibrations across the path, meV": [81, 81], "relaxation volume, Å³": 9.2, "strain energy of the fixed cell, eV": 0.06, "atoms around the guest (x y z from it, Å)": "C -1.12 -1.12 -1.12; Nb -1.06 -1.06 1.34; Nb -1.06 1.34 -1.06; Nb 1.34 -1.06 -1.06; Nb 1.22 1.22 1.22; C -1.11 1.40 1.40; C 1.40 -1.11 1.40; C 1.40 1.40 -1.11"}, "path": {"about": "These hops can be repeated without end, with any steps between forms that differ by under 0.35 Å, which are taken to have no barrier and aren't listed. Energies here are r²SCAN's with the quicker settings, which can be 0.1 eV or more off, over form A, which is the lowest. A form with no energy wasn't fully relaxed in DFT, and its shape may be a learned potential's.", "forms": {"A": {"energy, eV": 0.0, "form": "The guest lies 1.03 Å from the nearest site, which is one of C.", "guest's nearest atoms' distances, Å": {"C": [1.31]}}, "B": {"energy, eV": null, "form": "The guest lies 1.94 Å from the nearest site, which is one of Nb.", "guest's nearest atoms' distances, Å": {"Nb": [2.04, 2.04, 2.04, 2.05], "C": [2.17, 2.18, 2.18, 2.19]}}}, "hops": [{"from": "A", "to": "B", "in which": "the guest moves 0.91 Å", "top, eV": 1.38}, {"from": "B", "to": "A", "in which": "the guest moves 0.91 Å", "top, eV": 1.38}, {"from": "A", "to": "A", "top, eV": null, "note": "No saddle was shown to join these forms. The path is a learned potential's or a straight one, which DFT checked only by single points."}]}, "notes_on_the_results": {"doubts": ["With the quicker settings, which chose the path, r²SCAN's barrier was 1.38 eV."]}, "run_times": ["a perfect crystal, relaxed in r²SCAN in VASP, 4 runs (1 to 2 atoms): 56 to 140 s each on 32 vCPUs (AMD EPYC, Intel Xeon).", "a perfect crystal, relaxed in PBEsol in VASP, 3 runs (1 to 2 atoms): 43 to 53 s each on 32 vCPUs (AMD EPYC, Intel Xeon).", "a perfect crystal, relaxed in RPBE in VASP, 3 runs (1 to 2 atoms): 35 to 64 s each on 32 vCPUs (AMD EPYC, Intel Xeon).", "a perfect crystal, relaxed in r²SCAN+rVV10 in VASP, 3 runs (1 to 2 atoms): 68 to 127 s each on 32 vCPUs (AMD EPYC).", "a reference gas, relaxed in r²SCAN in VASP, with its vibrations, 3 runs (2 to 4 atoms): 197 to 542 s each on 16 vCPUs (AMD EPYC).", "a reference gas, relaxed in PBEsol in VASP, with its vibrations, 3 runs (2 to 4 atoms): 131 to 211 s each on 16 vCPUs (AMD EPYC).", "a reference gas, relaxed in RPBE in VASP, with its vibrations, 3 runs (2 to 4 atoms): 90 to 210 s each on 16 vCPUs (AMD EPYC).", "a reference gas, relaxed in r²SCAN+rVV10 in VASP, with its vibrations, 3 runs (2 to 4 atoms): 550 to 1,448 s each on 16 vCPUs (AMD EPYC).", "single points in r²SCAN and r²SCAN+rVV10 in VASP, with Bader charges by critic2, and r²SCAN's levels on the fine mesh, 4 runs (128 to 129 atoms): 3,920 to 12,758 s each on 32 vCPUs (AMD EPYC).", "a PBEsol single point in VASP, on the coarse mesh, 4 runs (128 to 129 atoms): 1,109 to 2,235 s each on 16 vCPUs (AMD EPYC).", "a RPBE single point in VASP, on the coarse mesh, 4 runs (128 to 129 atoms): 1,152 to 2,019 s each on 16 vCPUs (AMD EPYC, Intel Xeon).", "a search for forms and paths with the learned potential PET-OMat-S 1.0, which only proposes structures (129 atoms): 2,501 s on 8 vCPUs (Intel Xeon).", "a search for forms and paths with the learned potential PET-MAD-S 1.6, which only proposes structures (129 atoms): 4,427 s on 8 vCPUs (Intel Xeon).", "the choice of the next runs, with any further paths from the learned potential PET-OMat-S 1.0, 6 runs: 3 to 16 s each on 4 vCPUs (AMD EPYC, Intel Xeon).", "a r²SCAN single point in VASP, to screen a proposed structure, 40 runs (129 atoms): 616 to 1,573 s each on 16 vCPUs (AMD EPYC, Intel Xeon).", "a r²SCAN relaxation in VASP, with the guest's force constants, 3 runs (129 atoms): 3,173 to 6,594 s each on 32 vCPUs (AMD EPYC, Intel Xeon).", "a r²SCAN search for a saddle in VASP, with the guest's force constants and a descent to its ends, 2 runs (129 atoms): 2,505 to 6,873 s each on 32 vCPUs (AMD EPYC, Intel Xeon).", "a r²SCAN search for a saddle in VASP, from an elastic band, with the guest's force constants and a descent to its ends (129 atoms): 6,058 s on 32 vCPUs (AMD EPYC).", "PBEsol single points in VASP, with and without spin, 2 runs (129 atoms): 2,447 to 3,049 s each on 16 vCPUs (AMD EPYC)."]}